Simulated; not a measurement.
{"material": "amorphous Al₅₃B₄₇ oxynitride with 15% N", "family": "silicate glasses and oxynitrides", "design": {"base": "Al", "second": "B", "second_percent": 47, "third": null, "third_percent": 0, "fourth": null, "fourth_percent": 0, "nitrogen": 15}, "nominal_atomic_percent": {"Al": 22.13, "B": 19.62, "N": 8.74, "O": 49.51}, "method": "One cell of this glass, which learned potentials quenched from the melt and DFT then relaxed. One cell's values scatter about the glass's. Springs kept the hot anions from pairing. So fast a quench leaves more disorder than a real glass has, and the composition may really crystallise or unmix. VASP then calculated the cells in r²SCAN+rVV10 at one k-point, without spin. A cell counts as relaxed if no force is over 0.15 eV/Å. A learned potential proposes how the ions follow a strain or a field, and directions in which it slides are pinned. That can leave one cell's modulus a fifth too high. The moduli are Voigt's averages, an upper bound. Neighbours are counted within 1.32 times the cation's usual distance to its three nearest anions, and their means are over the cations. The mean bond length averages each kind of bond's median. The formation energy is from the elements' crystals and molecules, whose runs had their own cutoff and k-meshes, with no correction. The electrons' responses are plain r²SCAN's. The spectrum is of independent electrons on a finer mesh, with the empty bands raised by HSE06's shift. Tauc's line is fitted where α is 30,000 to 200,000 per cm, and no gap is given where it ends well below the cells' lowest transitions. The index is at 633 nm, from ε∞ in a finite field, with that spectrum's dispersion.", "check_against_measurements": {"summary": "Against measurements on dense films and bulk glasses of oxides and oxynitrides, this method's mean error, and its root-mean-square error in a change, were: density 1% low and 5% (45 cases); Young's modulus 18% low and 21% (29 cases); index 1% high and 3% (34 cases); dielectric constant κ 3% low and 37% (76 cases); Tauc gap 13% low and 23% (31 cases, and 1 with no value). Over amorphous materials of all sorts, they were 1% high and 2% for 50 bond lengths, and 1% high and 13% for 53 coordination numbers. No formation energy or thermal conductivity was compared.", "properties": {"density": {"bar": "met", "least_change_taken_as_resolved": "12%"}, "Young's modulus": {"bar": "missed, with an error in a change of 21% (23% among films), against a bar of 11% and 64% for predicting no change", "least_change_taken_as_resolved": "26%"}, "refractive index": {"bar": "missed, with an error in a change of 4.1% among films, against a bar of 3.5% and 19% for predicting no change", "least_change_taken_as_resolved": "7%"}, "dielectric constant κ": {"bar": "missed, with an error in a change of 37% (45% among films), against a bar of 15% and 90% for predicting no change", "least_change_taken_as_resolved": "45%"}, "Tauc gap": {"bar": "missed, with an error in a change of 23%, against a bar of 9% and 39% for predicting no change", "least_change_taken_as_resolved": "26%"}, "mean bond length": {"bar": "missed, with an error in a change of 2.7% among films, against a bar of 2% and 22% for predicting no change", "least_change_taken_as_resolved": "4%"}, "mean coordination number": {"bar": "missed, with an error in a change of 13% (15% among films), against a bar of 10% and 69% for predicting no change", "least_change_taken_as_resolved": "17%"}}}, "atoms_in_the_cell": {"Al": 23, "B": 20, "N": 9, "O": 51}, "density_g_per_cm3": 2.709, "youngs_modulus_gpa": 135.472, "mean_coordination": 3.86, "mean_bond_length_angstrom": 1.675, "formation_energy_ev_per_atom": -2.609, "bulk_modulus_gpa": 108.477, "shear_modulus_gpa": 52.433, "failures": [], "structure_from_the_learned_potential": {"cubic_cell_side_angstrom": 10.297, "positions_angstrom": {"Al": [[7.03, 8.55, 9.767], [7.892, 5.698, 0.077], [4.412, 8.251, 8.468], [5.418, 4.255, 0.732], [1.679, 7.563, 4.865], [7.881, 7.953, 3.713], [5.795, 5.863, 8.238], [7.916, 0.532, 4.995], [1.005, 5.908, 10.06], [9.425, 9.001, 7.177], [3.574, 0.538, 8.197], [6.513, 0.298, 7.314], [3.047, 2.79, 6.428], [10.041, 2.046, 6.801], [9.622, 3.371, 9.348], [5.069, 1.692, 4.315], [6.449, 1.236, 9.883], [9.696, 2.611, 3.458], [4.467, 4.508, 3.939], [9.28, 5.382, 2.468], [6.873, 10.242, 2.209], [0.59, 0.571, 9.465], [3.374, 1.696, 0.378]], "B": [[8.179, 4.647, 7.569], [6.392, 5.986, 2.436], [0.563, 0.342, 2.12], [8.445, 3.282, 5.615], [5.376, 2.854, 7.966], [8.042, 6.85, 6.543], [2.238, 5.944, 2.64], [0.881, 9.597, 5.766], [4.731, 8.795, 1.011], [2.886, 4.474, 0.852], [1.531, 4.08, 7.848], [1.523, 8.44, 8.618], [1.022, 8.189, 2.251], [4.055, 0.214, 2.548], [3.087, 6.004, 7.039], [2.994, 0.171, 5.243], [7.81, 2.465, 1.189], [7.036, 3.352, 3.631], [6.657, 5.015, 5.572], [9.437, 7.337, 1.155]], "N": [[2.137, 5.522, 1.208], [9.068, 2.057, 5.129], [7.878, 9.73, 3.582], [0.858, 4.363, 9.021], [8.862, 3.617, 6.927], [7.466, 4.021, 4.846], [1.599, 7.163, 3.094], [7.253, 5.593, 6.867], [3.732, 3.535, 0.484]], "O": [[4.924, 9.783, 7.561], [3.923, 3.034, 4.955], [3.148, 1.072, 1.959], [7.927, 2.713, 2.763], [2.73, 4.661, 7.311], [8.67, 7.477, 7.568], [8.956, 3.08, 0.65], [1.431, 7.146, 8.911], [4.131, 6.556, 7.765], [9.859, 1.731, 8.6], [0.957, 9.444, 2.739], [8.292, 7.532, 0.243], [7.193, 10.103, 9.01], [6.144, 7.624, 8.579], [8.104, 7.204, 5.255], [2.122, 9.385, 5.175], [0.345, 9.272, 8.585], [3.815, 0.374, 4.23], [4.189, 8.236, 10.234], [6.466, 7.133, 3.055], [6.145, 5.542, 10.021], [0.401, 7.923, 1.002], [4.056, 9.162, 2.135], [7.547, 5.299, 1.886], [8.085, 10.023, 6.594], [0.279, 0.387, 0.81], [5.485, 4.152, 7.982], [9.698, 5.784, 0.722], [6.54, 2.915, 0.556], [5.44, 5.369, 5.161], [6.267, 1.115, 5.525], [1.314, 2.985, 6.939], [5.413, 0.782, 2.717], [10.112, 4.279, 3.395], [4.137, 2.287, 7.755], [2.259, 1.155, 9.341], [0.437, 1.395, 2.943], [2.887, 0.94, 6.343], [2.706, 9.041, 8.239], [6.439, 1.964, 8.17], [8.411, 4.758, 8.936], [4.711, 0.875, 9.879], [9.11, 7.179, 2.59], [6.156, 9.057, 0.994], [7.637, 1.016, 1.001], [2.926, 5.181, 3.513], [0.238, 8.38, 5.776], [2.471, 6.668, 6.067], [0.333, 0.313, 6.405], [5.235, 5.261, 2.24], [5.712, 3.193, 3.404]]}}, "structure_relaxed_by_dft": {"cubic_cell_side_angstrom": 10.292, "positions_angstrom": {"Al": [[7.04, 8.551, 9.759], [7.892, 5.696, 0.088], [4.414, 8.244, 8.466], [5.412, 4.257, 0.734], [1.676, 7.544, 4.87], [7.888, 7.96, 3.713], [5.797, 5.863, 8.241], [7.917, 0.541, 4.987], [1.005, 5.899, 10.057], [9.424, 9.004, 7.174], [3.575, 0.535, 8.19], [6.517, 0.294, 7.304], [3.045, 2.786, 6.424], [10.038, 2.044, 6.794], [9.604, 3.368, 9.327], [5.066, 1.692, 4.306], [6.446, 1.235, 9.873], [9.694, 2.616, 3.46], [4.454, 4.507, 3.944], [9.27, 5.394, 2.47], [6.869, 10.236, 2.2], [0.588, 0.575, 9.459], [3.369, 1.688, 0.374]], "B": [[8.182, 4.667, 7.565], [6.377, 6.001, 2.44], [0.581, 0.354, 2.125], [8.447, 3.3, 5.612], [5.377, 2.855, 7.954], [8.035, 6.854, 6.54], [2.229, 5.933, 2.644], [0.879, 9.587, 5.755], [4.726, 8.772, 1.017], [2.875, 4.458, 0.859], [1.531, 4.069, 7.847], [1.525, 8.427, 8.617], [1.027, 8.188, 2.261], [4.039, 0.2, 2.561], [3.085, 5.999, 7.045], [2.998, 0.154, 5.243], [7.807, 2.462, 1.188], [7.032, 3.355, 3.632], [6.647, 5.02, 5.571], [9.441, 7.348, 1.149]], "N": [[2.13, 5.514, 1.21], [9.063, 2.066, 5.135], [7.893, 9.738, 3.568], [0.858, 4.348, 9.022], [8.867, 3.637, 6.926], [7.466, 4.037, 4.839], [1.598, 7.155, 3.098], [7.245, 5.604, 6.863], [3.731, 3.525, 0.485]], "O": [[4.925, 9.776, 7.551], [3.914, 3.021, 4.945], [3.132, 1.049, 1.948], [7.925, 2.701, 2.766], [2.733, 4.648, 7.303], [8.673, 7.48, 7.565], [8.944, 3.087, 0.639], [1.423, 7.129, 8.897], [4.131, 6.547, 7.773], [9.844, 1.725, 8.59], [0.958, 9.447, 2.754], [8.294, 7.538, 0.236], [7.197, 10.101, 8.997], [6.143, 7.622, 8.583], [8.1, 7.208, 5.249], [2.134, 9.356, 5.187], [0.348, 9.271, 8.578], [3.802, 0.375, 4.214], [4.18, 8.21, 10.234], [6.465, 7.15, 3.059], [6.147, 5.538, 10.019], [0.417, 7.927, 1.002], [4.055, 9.136, 2.149], [7.537, 5.303, 1.893], [8.081, 10.014, 6.579], [0.293, 0.395, 0.811], [5.488, 4.156, 7.973], [9.695, 5.788, 0.729], [6.528, 2.91, 0.562], [5.424, 5.369, 5.162], [6.264, 1.116, 5.518], [1.316, 2.97, 6.934], [5.41, 0.78, 2.713], [10.104, 4.287, 3.396], [4.136, 2.285, 7.746], [2.257, 1.156, 9.324], [0.457, 1.42, 2.938], [2.893, 0.928, 6.341], [2.712, 9.032, 8.248], [6.437, 1.96, 8.163], [8.414, 4.775, 8.936], [4.705, 0.869, 9.865], [9.108, 7.189, 2.59], [6.155, 9.052, 0.987], [7.631, 1.012, 0.992], [2.918, 5.166, 3.52], [0.231, 8.369, 5.769], [2.463, 6.667, 6.083], [0.33, 0.313, 6.391], [5.222, 5.274, 2.238], [5.705, 3.2, 3.401]]}}, "run_times": ["melt and quench on the learned potential PET-MAD-S 1.6 (with VASP's single points, to correct its pressure), 6 runs (103 atoms): 4,595 to 6,765 s each on 4 vCPUs (AMD EPYC, Intel Xeon).", "r²SCAN+rVV10 relaxation in VASP, 6 runs (103 atoms): 263 to 413 s each on 16 vCPUs (AMD EPYC, Intel Xeon).", "r²SCAN response to a field in VASP, 4 runs (103 atoms): 659 to 1,118 s each on 16 vCPUs (AMD EPYC, Intel Xeon).", "r²SCAN+rVV10 force constants in VASP, 4 runs (103 atoms): 462 to 672 s each on 16 vCPUs (AMD EPYC, Intel Xeon).", "r²SCAN+rVV10 elastic constants in VASP, 6 runs (103 atoms): 606 to 1,034 s each on 16 vCPUs (AMD EPYC).", "HSE06 levels in VASP, 4 runs (103 atoms): 96 to 214 s each on 16 vCPUs (AMD EPYC).", "r²SCAN optical spectrum in VASP, 4 runs (103 atoms): 327 to 571 s each on 16 vCPUs (AMD EPYC, Intel Xeon)."]}